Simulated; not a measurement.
{"formula": "AgTcO4", "space_group": "I4_1/a", "property": "quasiparticle band gap", "method": {"name": "G₀W₀ from r²SCAN with the DFT code's correction for the incomplete basis, without phonons or spin–orbit coupling, but for the values that name the coupling", "program": "The DFT code, with the basis correction from", "known_error": "In our tests on 29 compounds of Ag, G₀W₀ from r²SCAN with the basis correction and the self-energy's diagonal alone missed 16 measured band gaps by 0.2 eV on average (by 7% in the median) and by 0.4 at worst, and was too wide in 4 and too narrow in 12. It lay from 0.27 eV below to 0.70 eV above the 13 measured optical gaps, which excitons can lower, and differed from them by 9% in the median. Spin–orbit coupling was included in those tests."}, "notes": ["For the gap with spin–orbit coupling, each band edge is moved as the coupling moves it in r²SCAN.", "Excitons absorb light below this gap: by some tens of meV in a covalent semiconductor, by up to several tenths of an eV in an oxide, and by 1 to 4 eV where molecular ions or separate groups, such as NO₂⁻ or VO₄³⁻, hold them.", "Coordinates of k are in the reciprocal axes of the conventional cell."], "structure": {"origin_choice": 2, "cell": {"a": 5.292, "c": 11.596}, "sites": [["Ag", "4a", 0, 0.25, 0.125], ["Tc", "4b", 0, 0.25, 0.625], ["O", "16f", 0.1358, 0.0168, 0.7085]], "relaxed_in": "r²SCAN", "starting_structure": "a measured one from the Crystallography Open Database"}, "values": {"band_gap_eV": 3.25, "gap_type": "indirect", "valence_top_at": "near k = (0.17, 0.33, 0)", "conduction_bottom_at": "near k = (0, 0, 0.5)", "least_direct_gap_eV": 3.42, "least_direct_gap_at": "near k = (0, 0, 0.67)", "numerical_error_eV": 0.25, "quasiparticle_weight_at_valence_top": 0.7, "quasiparticle_weight_at_conduction_bottom": 0.75, "gap_between_the_same_states_in_r²SCAN_eV": 1.73, "gap_between_the_same_states_with_bare_exchange_eV": 11.4, "band_gap_with_spin_orbit_eV": 3.19, "least_direct_gap_with_spin_orbit_eV": 3.35}, "ground_state": {"method": "r²SCAN", "program": "dft", "energy_above_hull_meV_per_atom": 0, "band_gap_eV": 1.73, "magnetic_order": "none"}, "notes_on_the_results": {"notes": ["On 32 k-points, with the screening and the empty bands cut off at 100 eV, G₀W₀'s gap is an unconverged 3.11 eV between the final edge states. Extrapolating the mesh, from 16 and 32 points, changes that by 0.00 eV. The DFT code's own correction for the incomplete basis, taken from two further runs on that finer mesh, one without it and one with it and with the program's own choice of bands and screening cutoff, changes it by +0.14 eV. An edge lies between the mesh's points, where the correction is interpolated. The numerical error is about ±0.25 eV, mostly from the basis. The basis's share of that error isn't measured for this crystal, but is taken as 40% of the correction, and at least 0.25 eV.", "The compact d levels of Ag converge very slowly with the basis in GW, so where they form a band edge, the gap rests on the DFT code's correction for that basis, and may be off by a few tenths of an eV.", "As is usual, this G₀W₀ takes only the self-energy's diagonal, and linearises the quasiparticle equation. The weights Z are from the runs without the basis correction.", "The DFT code gives the quasiparticle levels and their correction for the basis, and our own scripts extrapolate them in k-points and interpolate them onto a denser mesh of k-points."]}, "run_times": {"this_property": ["G₀W₀@r²SCAN quasiparticle energies with their ground state, 2 runs (12 atoms, 427 bands, 100 eV screening cutoff): 11 s (16 k-points) and 18 s (32 k-points) on 4 vCPUs (AMD EPYC).", "r²SCAN single point with band energies, 2 runs (12 atoms, 75 k-points, bands at 5 k-points): 5 s each on 4 vCPUs (AMD EPYC).", "G₀W₀@r²SCAN quasiparticle energies without the basis correction, with their ground state (12 atoms, 32 k-points, 427 bands, 100 eV screening cutoff): 93 s on 4 vCPUs (Intel Xeon).", "G₀W₀@r²SCAN quasiparticle energies with the basis correction, with their ground state (12 atoms, 32 k-points, 289 bands, 101 eV screening cutoff): 1.8 min on 4 vCPUs (Intel Xeon).", "r²SCAN+SOC single point with band energies (12 atoms, 75 k-points, with a search for the band edges over many further k-points): 11 s on 16 vCPUs (AMD EPYC).", "Together these used 19 vCPU-minutes."]}}